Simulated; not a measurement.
{"formula": "W3Rh5", "space_group": "Amm2", "property": "electric field gradients and quadrupole couplings", "method": {"name": "r²SCAN", "program": "dft", "known_error": "In our tests on 74 crystals, 83 quadrupole couplings of various elements lay typically 10% from the measured ones, and within 25% four times in five, though small ones can be far off."}, "notes": ["The gradients are for atoms at rest. Vzz is the tensor's principal value of largest size. A site's number counts its element's sites in the structure's order.", "Spin–orbit coupling is left out, which can move the gradients at and beside W. In our tests it moved some heavy elements' by next to nothing, and Bi's in Bi₂Se₃ by over half.", "We haven't compared a gradient at W1, W2 and W3 with measurement, so the known error doesn't cover it."], "caution": "Some of these results are doubtful; see the notes after them.", "structure": {"cell": {"a": 4.389, "b": 5.467, "c": 9.567}, "sites": [["W", "2a", 0, 0, 0], ["W", "2a", 0, 0, 0.493], ["W", "2b", 0.5, 0, 0.6669], ["Rh", "2b", 0.5, 0, 0.1632], ["Rh", "4d", 0, 0.2488, 0.2436], ["Rh", "4e", 0.5, 0.2479, 0.9132]], "relaxed_in": "r²SCAN", "starting_structure": "a calculated one, made by putting other elements into a structure from the Materials Project or the Crystallography Open Database and relaxing it with the learned potential PET-OMat"}, "values": {"sites": {"W1": {"Vzz_1e21_V_per_m2": 8.31, "asymmetry": 0.69}, "W2": {"Vzz_1e21_V_per_m2": -13.5, "asymmetry": 0.21}, "W3": {"Vzz_1e21_V_per_m2": -17.5, "asymmetry": 0.75}, "Rh1": {"Vzz_1e21_V_per_m2": -3.38, "asymmetry": 0.27, "Vzz_axis": "along a"}, "Rh2": {"Vzz_1e21_V_per_m2": 2.96, "asymmetry": 0.22, "Vzz_axis": "at 55° to its shortest bond (to Rh)"}, "Rh3": {"Vzz_1e21_V_per_m2": -3.28, "asymmetry": 0.62, "Vzz_axis": "along a"}}}, "ground_state": {"method": "r²SCAN", "program": "dft", "energy_above_hull_meV_per_atom": 55, "magnetic_order": "none"}, "notes_on_the_results": {"notes": ["By Löwdin's projections, Rh1's d orbitals hold 8.19 electrons, and dxy + dx²−y² − (dxz + dyz)/2 − dz² is +0.01, with z along the axis of Vzz; Rh2's d orbitals hold 8.19 electrons, and dxy + dx²−y² − (dxz + dyz)/2 − dz² is +0.01, with z along the axis of Vzz; Rh3's d orbitals hold 8.18 electrons, and dxy + dx²−y² − (dxz + dyz)/2 − dz² is +0.01, with z along the axis of Vzz. These counts move charge from anions to cations, so they compare only between sites with like neighbours, and to about 0.03 electron. A positive imbalance makes Vzz more positive, but uneven p orbitals, which aren't counted, often outweigh it.", "At W1, W2 and W3, a coarser mesh of k-points may change the gradient by up to a quarter, or by 0.04 × 10²¹ V/m² where it is small."]}, "run_times": {"this_property": ["r²SCAN single point with electric field gradients, 2 runs (8 atoms): 24 s (1,728 k-points) and 43 s (3,510 k-points) on 16 vCPUs (AMD EPYC).", "r²SCAN single point (8 atoms, 768 k-points): 55 s on 4 vCPUs (AMD EPYC).", "Together these used 22 vCPU-minutes."]}}